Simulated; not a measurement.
{"material": "amorphous Hf₄₅Mg₃₉Zr₁₆ oxynitride with 7% N", "nominal_atomic_percent": {"Hf": 17.61, "Mg": 15.26, "N": 4.26, "O": 56.61, "Zr": 6.26}, "how_its_cells_were_made": "The learned potential PET-MAD-S 1.6 cooled 6 melts of about 98 atoms (starting temperature 4100 to 4400 K) at 91 to 830 K/ps, with its pressure corrected to DFT's, to 45% of their starting temperature, and then to 300 K in a few ps. VASP, in r²SCAN+rVV10 without spin, then relaxed each glass's atoms and volume at 0 K. Springs kept the hot anions from pairing. So fast a quench leaves more disorder than a real glass has, and the composition may really crystallise or unmix.", "cell": "Number 6 of 6. One cell's values scatter about the glass's.", "atoms_in_the_cell": {"Hf": 17, "Mg": 15, "N": 4, "O": 55, "Zr": 6}, "structure": {"method": "A learned potential's quench, last relaxed in r²SCAN+rVV10 by our DFT code.", "cubic_cell_side_angstrom": 10.55, "positions_angstrom": {"Hf": [[3.86, 0.18, 4.57], [4.58, 4.96, 2.72], [4.1, 2.8, 7.4], [0.29, 4.92, 0.47], [1.53, 8.37, 4.73], [1.69, 10.49, 1.98], [3.44, 5.83, 5.51], [6.86, 4.81, 5.35], [7.13, 6.72, 0.18], [9.25, 6.84, 5.09], [5.62, 5.57, 8.24], [7.28, 1.7, 4.32], [8.83, 9.43, 9.88], [7.74, 4.31, 2.24], [1.31, 8.22, 10.1], [1.39, 1.61, 6.28], [6.68, 1.44, 9.88]], "Mg": [[8.61, 4.06, 9.58], [0.38, 9.46, 7.41], [9.81, 3.81, 4.84], [1.81, 2.94, 3.16], [7.3, 9.36, 2.43], [3.5, 5.61, 10.29], [4.74, 1.76, 2.11], [3.83, 8.08, 2.2], [9.39, 9.92, 4.68], [6.0, 10.16, 7.32], [8.75, 6.72, 8.15], [1.73, 5.94, 2.84], [3.32, 8.0, 7.78], [10.07, 8.07, 2.12], [3.41, 2.83, 10.42]], "N": [[2.53, 1.72, 8.24], [5.37, 5.95, 4.48], [1.95, 7.06, 6.42], [7.5, 6.51, 6.3]], "O": [[2.29, 6.68, 9.14], [8.33, 0.34, 3.24], [2.9, 9.42, 3.34], [4.14, 3.48, 1.51], [2.11, 1.13, 0.19], [4.43, 4.11, 9.1], [10.19, 0.48, 6.21], [4.62, 6.74, 7.0], [9.91, 2.95, 0.12], [0.05, 9.53, 0.66], [3.44, 6.19, 1.62], [3.55, 1.84, 5.69], [8.8, 2.8, 3.19], [2.99, 1.31, 2.95], [4.65, 9.3, 8.49], [10.02, 0.47, 8.94], [2.94, 7.11, 3.98], [10.22, 5.38, 6.16], [7.35, 2.76, 0.9], [5.64, 8.44, 2.88], [2.81, 9.14, 0.66], [5.23, 6.59, 9.94], [10.18, 8.21, 8.82], [8.27, 8.18, 1.15], [7.73, 2.65, 8.67], [5.59, 0.86, 3.62], [7.42, 0.51, 5.96], [8.05, 8.33, 4.13], [2.08, 10.19, 5.72], [2.67, 4.36, 6.85], [0.03, 2.66, 7.58], [7.42, 5.47, 9.09], [0.85, 2.74, 4.84], [5.07, 9.42, 5.63], [3.0, 4.51, 3.93], [0.23, 6.96, 3.7], [7.61, 8.0, 9.21], [5.24, 1.34, 8.23], [8.74, 5.33, 0.79], [0.72, 6.84, 0.99], [10.2, 8.46, 5.86], [8.47, 5.23, 3.96], [0.34, 9.52, 3.33], [5.59, 4.08, 6.73], [2.01, 9.41, 8.57], [8.15, 3.01, 5.76], [4.84, 1.15, 0.22], [7.55, 0.05, 8.58], [0.45, 1.5, 2.21], [1.82, 4.01, 10.04], [6.27, 3.52, 3.6], [7.83, 0.23, 0.6], [0.75, 4.36, 2.27], [10.13, 5.37, 8.99], [6.32, 5.63, 1.75]], "Zr": [[0.77, 2.01, 9.43], [9.16, 1.54, 1.65], [3.55, 0.1, 9.33], [8.71, 1.47, 7.32], [1.15, 5.51, 7.59], [6.11, 7.85, 4.78]]}}, "density": {"method": "The volume that VASP's r²SCAN+rVV10 gave after the learned potential's quench.", "known_error": "It was 4% from the measured density (root mean square) in 45 oxide glasses and dense films.", "g_per_cm3": 6.9}, "thermal_conductivity": {"method": "Calculated by the harmonic theory of Allen and Feldman, in r²SCAN+rVV10 without spin, by our plane-wave PAW DFT code. That relaxed the cell's atoms again at its volume, to 0.003 eV/Å, and found its force constants by perturbation theory, at 500 eV and Γ. They were interpolated to 4×4×4 wavevectors, with the long-ranged forces of the Born charges. A mode's diffusivity sums its couplings to the others by the heat flux, and we gave that sum's delta function a Gaussian's standard deviation of 1.2 meV, which is four spacings of the lower half of the modes. The modes have Bose–Einstein statistics, and the structure is frozen at every temperature. Anharmonicity, the long free paths of sound waves, any electrons' heat and a film's interfaces are left out.", "known_error": "It usually reads low, and it failed its check on films. For about 55 bulk oxide glasses at room temperature, it gave a median 0.8 of the measured value, and 0.65 to 1.1 for eight in ten. About a quarter of those were measured as diffusivities, which we multiplied by our own heat capacities. For 19 oxide and nitride films the median was 0.8 too, but that range was 0.5 to 1.6, and it predicted the changes between one laboratory's films no better than assuming none. In–Zn and In–Ga–Zn oxides read 0.45 to 0.75, and no oxide of Hf or Zr could be checked. Other temperatures are nearly unchecked, and the cold values can be much lower still, as Si₃N₄'s was at 100 K.", "at_300_k_w_per_m_k": 0.872, "along_x_y_and_z_at_300_k_w_per_m_k": [0.867, 0.867, 0.882], "by_temperature_w_per_m_k": {"100 K": 0.4, "150 K": 0.576, "200 K": 0.71, "250 K": 0.805, "300 K": 0.872, "400 K": 0.955, "500 K": 1.0, "600 K": 1.03}}, "dielectric_response": {"method": "Perturbation theory in r²SCAN+rVV10 by our DFT code, on a shifted 2×2×2 mesh, with the ions' part from the harmonic modes at Γ. One soft mode can dominate that part in a cell.", "known_error": "These weren't themselves checked against measurements. In 356 oxide cells both constants were a median 2% above those of a method in VASP, whose static constant erred by about 25% against measured oxides. That one was 1.6 to 1.8 times too high for five of nine films with much La or Zr, and only 0.4 to 0.6 of the four highest measured constants, those of Nb₂O₅, SrTa₂O₆, LaLuO₃ and a bismuth borate.", "electronic_dielectric_constant": 4.08, "static_dielectric_constant": 16.7, "mean_born_charges_e": {"Hf": 4.75, "Mg": 2.16, "N": -2.96, "O": -2.35, "Zr": 4.67}}, "notes_on_the_results": {"remarks": ["1 of the 6 melts showed Bragg peaks at first, and ended amorphous only when cooled again, faster."]}, "run_times": ["r²SCAN+rVV10 relaxation, perturbation theory with a field and Allen–Feldman sums in our DFT code (97 atoms): 650 s on 16 vCPUs (AMD EPYC)."]}